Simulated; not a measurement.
{"formula": "LaIrGe2", "space_group": "Cmcm", "property": "Bader charges", "method": {"name": "r²SCAN, with Bader's analysis of the density", "program": "our DFT code", "known_error": "In our tests on over 100 crystals, our DFT code's and VASP's mean charges of an element differed by 0.01 e in the median, and by about 0.3 e at most, in perchlorates, where our DFT code's match a calculation with all the electrons."}, "notes": ["Sites are numbered by element in the order of the structure's list, and are given only where an element's atoms differ by 0.05 e or more.", "A Bader charge is not an oxidation state: in a salt it's usually smaller, and in an alloy it also counts how the atoms share the space.", "Our own script averages the atoms' charges, and gives any maximum of the density on a bond between two like atoms of a non-metal or metalloid to those atoms.", "Electrons between the atoms, as in an electride, count as an atom's unless the density has a maximum there.", "The values leave out spin–orbit coupling."], "caution": "The crystal's structure or ground state is in some doubt; see the notes after the results.", "values": {"mean_charges_e": {"La": 1.59, "Ir": -1.27, "Ge": -0.16}, "charges_of_unlike_sites_e": {"Ge1": -0.55, "Ge2": 0.23}, "mean_basin_volumes_Å3": {"La": 21.9, "Ir": 22.9, "Ge": 19.3}}, "structure": {"cell": {"a": 4.401, "b": 17.304, "c": 4.382}, "sites": [["La", "4c", 0, 0.1093, 0.25], ["Ir", "4c", 0, 0.3202, 0.25], ["Ge", "4c", 0, 0.4594, 0.25], ["Ge", "4c", 0, 0.7499, 0.25]], "relaxed_in": "r²SCAN", "starting_structure": "a calculated one from the Open Quantum Materials Database"}, "ground_state": {"method": "r²SCAN", "program": "our DFT code", "energy_above_hull_meV_per_atom": 0, "magnetic_order": "none"}, "notes_on_the_results": {"notes": ["The remaining notes are on the crystal's structure and ground state.", "Learned potentials relaxed some other structures of this formula and put them higher, and DFT didn't calculate them, so one may still be lower."]}, "run_times": {"this_property": ["Our DFT code, r²SCAN single point with Bader charges (8 atoms, 512 k-points): 15 s on 4 vCPUs (AMD EPYC)."]}}